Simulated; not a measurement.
{"property": "capture of carriers at a defect's level", "host": "α-quartz SiO₂", "formula": "SiO2", "space_group": "P3_221", "defect": "C on a site of Si next to an interstitial Cu", "symbol": "C_Si–Cu_i", "level": "(-1/-2)", "method": "Every value is calculated by DFT, and not measured, in our plane-wave PAW DFT code. Each is under its method's name: the screened hybrid HSE06; DD-r²SCAN, which is r²SCAN with a share of 1/ε∞ = 0.417 of unscreened exact exchange; the middle-range hybrid HISS; or plain r²SCAN, whose gap is too narrow. The cell has 144 sites, on r²SCAN's lattice, with one mean-value k-point and smooth cutoffs centred on 510 eV (HSE06 and HISS) and 540 eV (DD-r²SCAN and r²SCAN). Each charge's start came from a search of many sites, shapes and spins in r²SCAN and HSE06, on an earlier build. HSE06 relaxed those starts. To find two states that a downhill path joins, one charge's structure is then given the other charge and relaxed. Each method relaxed both states at those spins, and followed each along the line through the minima, with closed shells kept unpolarised. Lower electronic states were searched for at both minima's structures, and not at the other points. The points take a looser SCF tolerance than the default, which moved a test's energy by under 0.2 meV. Where the carrier leaves its orbital on the defect, the difference of the two curves is extended as a straight line. Levels have Kumagai and Oba's correction (Phys. Rev. B 89, 195205), and count from that method's own band edges. The ions beyond the cell are added, as a second vibration that a point charge displaces, to the relaxation energies, Huang–Rhys factors, light, barriers and cross-sections. Cross-sections follow Alkauskas, Yan and Van de Walle (Phys. Rev. B 90, 075202), on each method's anharmonic curves. All take HSE06's electron–phonon coupling with the bands within 26 meV of the edge, uncorrected for the cell's charge, and a point charge's Sommerfeld factor at HSE06's harmonic mean mass. That analysis is by our own code. There is no spin–orbit coupling, dispersion term, vibrational entropy or narrowing of the gap by vibrations.", "lab_check": {"result": "This kind missed most of the marks that were set before it was compared with measurements. Only its levels passed. The figures are HSE06's, mostly for Si, Ge and GaN, and no gate oxide or silicon nitride was checked.", "levels": "Passed in HSE06 and DD-r²SCAN, and missed in the other two. 55 of 57 were found, and missed by 0.13 eV on average (10% of the gap), and by up to 0.67. DD-r²SCAN's missed by 0.13, HISS's by 0.18 and r²SCAN's by 0.28. Differences within a host missed by 0.14 eV, which is 90% of their mean size, though those over 0.2 eV had the right sign in 93% of pairs. The only three in oxides (Ga₂O₃ and ZnO) were all about 0.4 eV too shallow (34 to 71% of their depth). HSE06's gaps of GaN and AlN are 8% too narrow, and the other hybrids' 5 to 16% too wide. Oxides' gaps may be further off.", "relaxation_energies": "Missed. 20 were too large by 0.17 eV on average (53% of the measured mean), as an offset and not a factor, and the other hybrids' were larger still. In GaN about 0.07 eV of that comes from how the measured ones are defined. Changes within a host were good to 28%, and those over 0.1 eV had the right sign in 96% of pairs. Ten phonon energies were 37% too low, largely as they leave out the ions beyond the cell.", "light": "Missed. All 16 energies were too low, by 0.45 eV on average (17%; DD-r²SCAN's missed by 12% and HISS's by 11%) and by up to 1.3 in ZnO, though changes over 0.2 eV within a host all had the right sign. Ten widths in GaN were within 11% on average, but their order was unreliable.", "cross_sections": "Missed badly. 30 of 44 got a value. The 16 that release under three times their relaxation energy were off by a median factor of 10, and by up to 10⁵. The other 14 were off by a median factor of about 6,000, and by up to 10¹⁰ or more, nearly all too low, as were all 7 at attractive centres.", "barriers": "Missed. The cross-sections' own had a value for only 11, which missed by 0.02 eV on average, or as much as their size. Of the 16 classical barriers on the curves, 8 were under 0.1 eV, and the rest were 0.12 to 2.3 eV. So a high barrier or a small cross-section here doesn't show that the real capture is slow."}, "known_error": "A random sample, of 69 levels of 25 defects, was repeated in HSE06 in a cell about twice as large, at one k-point. In gaps over 2 eV the levels moved by 0.3% of the gap on average, the relaxation energies by 1.5% of their mean and the barriers by 5% of theirs. In narrower gaps those were 1.3%, 7% and 27%, the last mostly in a few cases. Cross-sections typically moved under twofold, but at worst by over 10⁵ (in Ge). By the later, fuller set of those repeats, about one in nine distances between the minima, and one in seven Huang–Rhys factors, moved by 10% or more. Searching 26 crossings in all coordinates changed their barriers by about 20% of their mean, and lowered 5 by over 0.1 eV. In a small cell, VASP's HSE06 repeated 172 sums of the two relaxation energies to 0.3% of their mean in the wider gaps, and to 0.5% in the narrower. In one more it ended in another electronic state, and was 55% higher. A barrier that rests on an extended curve is rough. Searching 61 defects again, with three times the random moves, found a lower state at 7 of their 183 stable charges (4%).", "definitions": "Q is the mass-weighted distance along the straight line from the higher charge's minimum (x = 0) to the lower's (x = 1). A charge's relaxation energy is its energy at the other's structure above its own minimum. Its phonon energy is from the cell's curvature along Q about that minimum, and its Huang–Rhys factor counts the phonons in its relaxation. A barrier on the curves is the least classical energy at which the two states meet, with the carrier at its band's edge. Tunnelling or a crossing off the line can make a real activation energy far lower, and a repulsive centre's field adds to it. Marcus's is (released − λ)²/4λ, for the mean relaxation energy λ, where the two are within twofold. A capture is inverted if it releases more than the final charge's relaxation energy. Light's energies are vertical ones, between the level and that band's edge. They're given where they lie in the gap and both charges keep the carrier on the defect, and don't show that it glows. A width is at half height, for a Gaussian. It takes one vibration along the line for all those in the cell, and so is narrower than they would give wherever soft and stiff ones both take part. A cross-section is for direct capture by many phonons alone, into one final structure, and is the coefficient over √(3kT/m), with the density-of-states mass. It leaves out capture through excited or hydrogen-like states, other vibrations, Auger capture and light, so a real one can be far larger. The carrier is taken to be in its band, though many oxides trap holes by themselves. A host's atom between the sites, with an empty site beside it, has sometimes just swung aside by about 1 Å, with its bonds whole. A small v is a vacancy.", "notes_with_values_in_HSE06_unless_they_name_another_method": ["Some of these results are doubtful; see the notes after them."], "band_gap_eV": {"HSE06": 7.82, "DD-r²SCAN": 10.58, "HISS": 8.97, "r²SCAN": 6.61}, "level_above_valence_band_eV": {"HSE06": 6.47, "DD-r²SCAN": 7.96, "HISS": 7.21, "r²SCAN": 5.74}, "distance_between_the_minima_u½Å": {"HSE06": 7.37, "DD-r²SCAN": 8.17, "HISS": 6.12, "r²SCAN": 6.52}, "longest_move_of_an_atom_Å": {"HSE06": 1.05, "DD-r²SCAN": 1.1, "HISS": 0.65, "r²SCAN": 0.95}, "part_of_each_relaxation_energy_from_ions_beyond_the_cell_eV": 0.33, "states": [{"charge": -1, "net_spin_μB": 0, "structure_in_HSE06": "One O lies between the sites, with 1 C at 1.18 Å, 6 O at 2.23 to 2.88 Å, 1 Si at 2.54 Å and 1 Cu at 2.76 Å. One C lies between the sites, with 2 O at 1.18 to 1.35 Å and 1 Cu at 1.81 Å. One Cu lies 0.86 Å from a 4-fold site of Si, with 1 C at 1.81 Å, 2 O at 1.86 to 1.93 Å and 1 Si at 2.28 Å. A 2-fold site of O is empty, 2.01 Å from the O, 1.42 Å from the C and 1.27 Å from the Cu.", "relaxation_energy_eV": {"HSE06": 1.94, "DD-r²SCAN": 2.34, "HISS": 1.53, "r²SCAN": 1.76}, "phonon_energy_meV": {"HSE06": 22, "DD-r²SCAN": 22, "HISS": 17, "r²SCAN": 22}, "Huang_Rhys_factor": {"HSE06": 78.0, "DD-r²SCAN": 96.0, "HISS": 73.0, "r²SCAN": 68.0}}, {"charge": -2, "net_spin_μB": 1, "structure_in_HSE06": "One O lies between the sites, with 1 C at 1.25 Å, 1 Si at 1.95 Å and 2 O at 2.09 to 2.45 Å. One C lies 0.81 Å from a 2-fold site of O, with 2 O at 1.25 to 1.33 Å and 1 Cu at 1.88 Å. One Cu lies 0.93 Å from a 4-fold site of Si, with 1 C at 1.88 Å, 2 O at 1.95 to 1.98 Å and 1 Si at 2.25 Å. A 2-fold site of O is empty, 2.43 Å from the O, 1.85 Å from the C and 1.19 Å from the Cu.", "relaxation_energy_eV": {"HSE06": 1.61, "DD-r²SCAN": 1.93, "HISS": 1.8, "r²SCAN": 1.34}, "phonon_energy_meV": {"HSE06": 26, "DD-r²SCAN": 26, "HISS": 21, "r²SCAN": 23}, "Huang_Rhys_factor": {"HSE06": 52.0, "DD-r²SCAN": 64.0, "HISS": 74.0, "r²SCAN": 46.0}}], "electron_capture": {"reaction": "C_Si–Cu_i(-1) + e⁻ → C_Si–Cu_i(-2)", "centre": "repulsive", "energy_released_eV": {"HSE06": 1.35, "DD-r²SCAN": 2.62, "HISS": 1.76, "r²SCAN": 0.86}, "barrier_on_the_curves_eV": {"HSE06": 0.02, "DD-r²SCAN": 0.14, "HISS": 0.0, "r²SCAN": 0.07}, "Marcus's_barrier_eV": {"HSE06": 0.03, "DD-r²SCAN": 0.03, "HISS": 0.0, "r²SCAN": 0.08}, "emitted_light_eV": {"DD-r²SCAN": 0.68}, "absorbed_light_that_frees_the_carrier_eV": {"HSE06": 3.29, "DD-r²SCAN": 4.96, "HISS": 3.29, "r²SCAN": 2.62}, "doubts_on_the_cross_section": "A point charge overstates the repulsion of so heavy or weakly screened a carrier.", "direct_multiphonon_cross_section_at_300_K_cm²": {"HSE06": 3.5e-19, "DD-r²SCAN": 3.7e-20, "r²SCAN": 6.2e-20}, "its_range_among_the_hybrids_in_decades": 1.0, "in_HSE06": {"coupling_eV_per_u½Å": 0.013, "coupling_taken_at": "C_Si–Cu_i(-2)", "Sommerfeld_factor_at_300_K": 3.5e-05, "coefficient_at_300_K_cm³_per_s": 5.8e-12, "cross_section_cm²": {"150 K": 1.7e-20, "450 K": 1.4e-18}, "its_activation_energy_near_300_K_eV": 0.1}}, "hole_capture": {"reaction": "C_Si–Cu_i(-2) + h⁺ → C_Si–Cu_i(-1)", "centre": "attractive", "energy_released_eV": {"HSE06": 6.47, "DD-r²SCAN": 7.96, "HISS": 7.21, "r²SCAN": 5.74}, "barrier_on_the_curves_eV": {"HSE06": "over 2.5", "DD-r²SCAN": "over 2.5", "HISS": "over 2.5", "r²SCAN": "over 2.5"}, "Marcus's_barrier_eV": {"HSE06": "over 2.5", "DD-r²SCAN": "over 2.5", "HISS": "over 2.5", "r²SCAN": "over 2.5"}, "emitted_light_eV": {"HSE06": 4.53, "DD-r²SCAN": 5.62, "HISS": 5.68, "r²SCAN": 3.98}, "its_width_at_0_K_eV": {"HSE06": 0.55, "DD-r²SCAN": 0.57, "HISS": 0.57, "r²SCAN": 0.55}, "absorbed_light_that_frees_the_carrier_eV": {"DD-r²SCAN": 9.9}, "doubts_on_the_cross_section": "In HSE06 the capture releases over three times its relaxation energy, where one vibration gives far too little, and other routes usually take over. An attractive centre often captures much faster through its hydrogen-like states.", "direct_multiphonon_cross_section_at_300_K_cm²": {"HSE06": "under 1e-24", "DD-r²SCAN": "under 1e-24", "r²SCAN": "under 1e-24"}, "in_HSE06": {"coupling_eV_per_u½Å": 0.031, "coupling_taken_at": "C_Si–Cu_i(-1)", "Sommerfeld_factor_at_300_K": 130.0}}, "agreement_between_methods": {"the_level_lies": {"in the gap's upper half": "HSE06, DD-r²SCAN, HISS and r²SCAN"}, "the_lower_barrier_on_the_curves_is": {"the electron's": "HSE06, DD-r²SCAN, HISS and r²SCAN"}, "the_electron's_capture_is": {"not inverted": "HSE06, HISS and r²SCAN", "inverted": "DD-r²SCAN"}, "the_hole's_capture_is": {"inverted": "HSE06, DD-r²SCAN, HISS and r²SCAN"}, "range_of_λ_among_the_hybrids_as_percent_of_its_mean": 25}, "atoms_in_HSE06": {"orbital_that_takes_the_carrier": "By Löwdin's projections at x = 0.44 and one k-point, which can make like atoms differ, it has 26% on Cu1 (mostly d), 25% on Si1 (mostly s) and 25% on C1 (mostly p), and 1% on the half of the atoms that is furthest from the defect.", "bonds_and_near_distances_that_change_most_Å_from_-1_to_-2": ["Si2–O1 2.940 → 1.950", "O2–Cu1 2.442 → 2.739", "O3–Cu1 1.863 → 1.985", "C1–Cu1 1.811 → 1.884", "O1–C1 1.181 → 1.251", "Si2–O5 1.603 → 1.668"], "columns": "atom | place at x = 0, in Å from the defect's middle | move to x = 1, in Å | moments at x = 0 and 1, in μB | Bader charges likewise", "nearest_atoms": ["C1 | 0.28 -0.33 0.49 | -0.24 0.06 0.64 | 0.00 0.15 | 1.56 1.35", "Cu1 | -1.21 0.63 0.12 | 0.04 -0.04 -0.16 | 0.00 0.54 | 0.64 0.68", "O1 | 1.00 -0.99 -0.17 | -0.05 -0.08 1.05 | 0.00 0.01 | -1.25 -1.35", "O2 | 0.12 -0.50 1.82 | -0.55 -0.02 0.53 | 0.00 0.03 | -1.40 -1.40", "Si1 | 0.29 2.01 -0.91 | -0.07 0.00 -0.19 | 0.00 0.11 | 2.71 2.30", "O3 | -2.41 1.63 1.13 | 0.01 -0.09 0.05 | 0.00 0.01 | -1.54 -1.57", "O4 | -2.08 -1.08 0.00 | -0.14 0.03 -0.06 | 0.00 0.02 | -1.52 -1.54", "Si2 | 0.48 -1.95 2.56 | -0.01 -0.02 -0.02 | 0.00 0.01 | 3.34 3.33", "O5 | -0.57 -2.28 3.73 | 0.12 -0.21 0.11 | 0.00 0.00 | -1.67 -1.67"]}, "curves_in_HSE06": {"columns": "x | Q in u½Å | the cell's energy in eV above its own minimum, of C_Si–Cu_i(-1) | of C_Si–Cu_i(-2). Brackets mark a point that the curve leaves out, as one charge's electrons are changing their state there or before it, and a dash one that wasn't obtained.", "points": ["-0.76 | -5.62 | 2.616 | –", "-0.58 | -4.30 | 1.425 | (3.598)", "-0.41 | -3.00 | 0.635 | 2.662", "-0.23 | -1.69 | 0.181 | 1.937", "0.00 | 0.00 | 0.000 | 1.274", "0.11 | 0.82 | 0.034 | 1.037", "0.22 | 1.64 | 0.127 | 0.840", "0.33 | 2.46 | 0.265 | 0.672", "0.44 | 3.28 | 0.435 | 0.523", "0.56 | 4.10 | 0.628 | 0.384", "0.67 | 4.91 | 0.837 | 0.254", "0.78 | 5.73 | 1.062 | 0.134", "0.89 | 6.55 | 1.313 | 0.040", "1.00 | 7.37 | 1.612 | 0.000", "1.22 | 8.97 | 2.500 | 0.267", "1.31 | 9.66 | 3.124 | 0.642", "1.42 | 10.50 | 4.222 | 1.458", "1.53 | 11.26 | 5.666 | 2.667"]}, "repeats": {"HSE06_in_72_sites_at_one_k_point": {"note": "An atom ended 0.3 Å from its start.", "level_above_valence_band_eV": 6.45, "distance_u½Å": 8.72, "relaxation_energies_eV": [2.05, 1.7], "barriers_eV": {"electron": 0.04, "hole": "over 2.5"}, "sum_of_that_cell's_own_two_relaxation_energies_at_those_structures_eV": {"HSE06 in our DFT code": 2.92, "HSE06 in VASP 6.6.1, at 600 eV": 2.917, "the RPA on HSE06's orbitals, in our DFT code, for which one k-point is rough, above all in a narrow gap": 2.936}}, "HSE06_in_288_sites_at_one_k_point": {"level_above_valence_band_eV": 6.47, "distance_u½Å": 8.53, "relaxation_energies_eV": [2.01, 1.74], "barriers_eV": {"electron": 0.05, "hole": "over 2.5"}, "cross_sections_at_300_K_cm²": {"electron": 1.7e-19, "hole": "under 1e-24"}}, "electron's_barrier_in_HSE06_by_a_search_in_all_coordinates_eV": "0.01"}, "host_crystal": {"primitive_cell_Å": ["4.9192 0.0000 0.0000", "-2.4596 4.2602 0.0000", "0.0000 0.0000 5.4160"], "supercell_matrix": [[-2, 1, 0], [-2, -3, 0], [2, 1, 2]], "nearest_image_Å": 13, "means_over_directions_in_r²SCAN": {"optical_permittivity": 2.4, "static_permittivity": 4.5, "mean_longitudinal_optical_phonon_meV": 124}, "masses_of_one_band_and_valley_in_HSE06": {"electron": {"density_of_states": 0.49, "harmonic_mean": 0.49}, "hole": {"density_of_states": 4.2, "harmonic_mean": 3.0}}}, "notes_on_the_results": {"notes_with_values_in_HSE06_unless_they_name_another_method": ["This C_Si–Cu_i(-1) lies 1.07 eV above the lowest that was found at that charge, and so is metastable. The level between the two charges' lowest states is at 7.54 eV from the valence band's edge.", "In C_Si–Cu_i(-1), C has left its site.", "At the other charge's structure C_Si–Cu_i(-1) has a lower electronic state than the one whose values are given: by 0.19 eV in DD-r²SCAN (net spin 0 μB).", "The search for starts, in HSE06 or r²SCAN, met a state well under its own lowest C_Si–Cu_i(-2), at this charge or another, in which the host had rearranged further or another defect had formed. That state wasn't taken as a start.", "In HSE06, DD-r²SCAN, HISS and r²SCAN an atom moves by over 0.6 Å, so one straight vibration describes the change only roughly.", "In HISS an atom ended over 0.25 Å from its start, so the values are for another structure than HSE06's.", "A level that involves a strongly relaxed state can depend on the cell. "]}, "run_times": ["HSE06 relaxation and search for lower electronic states in our DFT code, 4 runs (145 atoms): 21 to 32 s each on one H100.", "HSE06 in our DFT code: both charges' relaxations, the points of both curves, and the searches for lower electronic states, 3 runs (73 to 289 atoms): 112 to 533 s each on one H100.", "HSE06 relaxation of the perfect supercell, and band edges in the primitive cell, in our DFT code, 3 runs (72 to 288 atoms): 14 to 18 s each on one H200.", "HSE06 electron–phonon couplings with the band edges in our DFT code, 2 runs (145 to 289 atoms): 104 to 417 s each on one H100.", "DD-r²SCAN in our DFT code: both charges' relaxations, the points of both curves, and the searches for lower electronic states (145 atoms): 302 s on one H100.", "DD-r²SCAN relaxation of the perfect supercell, and band edges in the primitive cell, in our DFT code (144 atoms): 14 s on one H200.", "HISS in our DFT code: both charges' relaxations, the points of both curves, and the searches for lower electronic states (145 atoms): 216 s on one H100.", "HISS relaxation of the perfect supercell, and band edges in the primitive cell, in our DFT code (144 atoms): 24 s on one H200.", "r²SCAN in our DFT code: both charges' relaxations, the points of both curves, and the searches for lower electronic states (145 atoms): 683 s on 32 vCPUs (AMD EPYC 9755).", "r²SCAN relaxation of the perfect supercell, and band edges in the primitive cell, in our DFT code (144 atoms): 10 s on 32 vCPUs (AMD EPYC).", "HSE06 search for the two states' crossing in all coordinates, in our DFT code (145 atoms): 177 s on one H100.", "two points in the RPA on HSE06's orbitals in our DFT code, in the small cell, 2 runs (73 atoms): 137 to 202 s each on one H100."]}